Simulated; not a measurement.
{"formula": "Bi2Sn2Se5", "space_group": "P-3m1", "property": "Mössbauer parameters", "of": {"nucleus": "119Sn"}, "method": {"name": "r²SCAN+rVV10", "program": "dft", "known_error": "In our tests its isomer shifts missed 27 measured ones by 0.12 mm/s on average, and its splittings were typically a quarter off, and too large for tin(II)."}, "notes": ["The parameters are for atoms at rest. Velocities are for the γ ray of 23.87 keV. The splitting has the sign of eQVzz, for the excited level's tabulated quadrupole moment Q of −132 mb (Stone, IAEA, INDC(NDS)-0833, 2021).", "The isomer shift is against CaSnO₃ or SnO₂, from the density at the nucleus by a straight line that is fitted to the measured shifts of 27 sites. How well it ranks similar crystals hasn't been tested.", "Spin–orbit coupling is left out, which can move the gradients at and beside Bi and Sn. In our tests it moved some heavy elements' by next to nothing, and Bi's in Bi₂Se₃ by over half.", "The remaining notes are on the crystal's structure and ground state.", "Without spin–orbit coupling, the gap in r²SCAN+rVV10 of a compound of Pb, Bi or Po can be far wider than the real one, as it is in PbTe and Bi₂Te₃.", "With spin–orbit coupling a gap in r²SCAN+rVV10 is usually too narrow, so it needn't be nearer the real one than the gap without."], "structure": {"cell": {"a": 4.182, "c": 16.697}, "sites": [["Bi", "2c", 0, 0, 0.3261], ["Sn", "2d", "1/3", "2/3", 0.1061], ["Se", "1a", 0, 0, 0], ["Se", "2d", "1/3", "2/3", 0.4173], ["Se", "2d", "1/3", "2/3", 0.7904]], "relaxed_in": "r²SCAN+rVV10", "starting_structure": "a calculated one, made by putting other elements into a structure from the Materials Project or the Crystallography Open Database and relaxing it with the learned potential PET-OMat"}, "values": {"sites": {"Sn": {"isomer_shift_mm_per_s": 3.72, "quadrupole_splitting_mm_per_s": 0.01, "Vzz_1e21_V_per_m2": -0.141, "asymmetry": 0, "Vzz_axis": "along c"}}}, "ground_state": {"method": "r²SCAN+rVV10", "program": "dft", "energy_above_hull_meV_per_atom": 18, "magnetic_order": "none"}, "notes_on_the_results": {"notes": ["By Löwdin's projections, Sn's valence shell holds 1.88 s and 1.74 p electrons, of which the p orbital along the axis of Vzz holds 0.59 electrons, and the two across it 0.58 each on average. These counts move charge from anions to cations, so they compare only between sites with like neighbours, and to about 0.03 electron. In our tests an imbalance of under 0.2 electron followed the gradient poorly. In a few test crystals an s electron was worth about +3.6 mm/s of shift, and a p electron −0.4."]}, "run_times": {"this_property": ["r²SCAN+rVV10 single point with electric field gradients (9 atoms, 225 k-points): 23 s on 4 vCPUs (AMD EPYC).", "r²SCAN+rVV10 single point (9 atoms, 225 k-points): 26 s on 4 vCPUs (AMD EPYC).", "Together these used 3.3 vCPU-minutes."]}}